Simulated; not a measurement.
{"formula": "Cu2HgSnTe4", "space_group": "I-42m", "property": "Seebeck coefficient against doping and temperature", "of": {"carriers": "electrons"}, "method": {"name": "Boltzmann equation at a constant relaxation time, on r²SCAN's bands with spin–orbit coupling and without rVV10", "program": "The DFT code and BoltzTraP2 26.3.1", "known_error": "In our tests on six undoped semimetals at 300 K, it had the wrong sign in four, and missed the measured coefficients by 9 to 177 μV/K. Our only test on a doped crystal whose bands overlap by over 0.1 eV in r²SCAN was Cu₃SbSe₄, which is really a semiconductor, and there it missed measured coefficients by up to 340 μV/K."}, "notes": ["BoltzTraP2 interpolated the bands from 491 k-points that symmetry leaves distinct, and misses further points near the edges by about 1 meV.", "Each mass is that of one parabolic band with as many electrons and the same conductivity or Seebeck coefficient. Those are of the electrons alone, and count the undoped crystal's own among them.", "The values without an axis are for grains of all orientations side by side.", "While one sign of carrier conducts, the coefficient depends on how the relaxation time changes with energy, and not on its length. The second set of values has scattering in proportion to the density of states, which in doped crystals missed measurements by more, nearly always falling short, and sometimes had the wrong sign. Among undoped semimetals it had the measured sign in CoSi, NbP, NbAs and TaAs, but on r²SCAN's bands not in Fe₂VAl.", "Doping only moves the Fermi level in the static crystal's bands, which is crude at 10²¹ per cm³. Phonon drag and polarons are left out, and whether the crystal can be so doped or so heated isn't calculated.", "The remaining notes are on the crystal's structure and ground state.", "r²SCAN+rVV10 puts Cu's and Ag's filled d levels too high, so such a compound's gap is typically 0.6 to 1.1 eV too narrow, and can close."], "caution": "Some of these results are doubtful; see the notes after them.", "values": {"net_doping_per_cm3": [1e+18, 1e+19, 1e+20, 1e+21], "seebeck_coefficient_microvolt_per_K": {"300 K": [-8, -11, -39, -18], "600 K": [-20, -25, -60, -36], "900 K": [-24, -29, -64, -49]}, "seebeck_coefficient_with_scattering_by_density_of_states_microvolt_per_K": {"300 K": [-55, -58, -24, 24], "600 K": [-66, -65, -41, 40], "900 K": [-60, -60, -45, 43]}, "seebeck_coefficient_by_axis_microvolt_per_K": {"a": {"300 K": [-11, -15, -39, -22], "600 K": [-25, -30, -62, -41], "900 K": [-31, -35, -68, -54]}, "c": {"300 K": [0, -4, -38, -10], "600 K": [-9, -14, -56, -23], "900 K": [-11, -16, -56, -35]}}, "conductivity_over_relaxation_time_1e18_per_ohm_m_s": {"300 K": [8.3, 8.4, 12, 58], "600 K": [10, 10, 14, 56], "900 K": [13, 13, 16, 52]}, "conductivity_over_relaxation_time_by_axis_1e18_per_ohm_m_s": {"a": {"300 K": [8.5, 8.6, 13, 62], "600 K": [11, 11, 14, 60], "900 K": [14, 14, 17, 56]}, "c": {"300 K": [8.0, 8.0, 11, 51], "600 K": [9.8, 9.9, 13, 47], "900 K": [13, 13, 15, 43]}}, "undoped_seebeck_coefficient_microvolt_per_K": {"300 K": -7, "600 K": -19, "900 K": -24}, "undoped_seebeck_coefficient_with_scattering_by_density_of_states_microvolt_per_K": {"300 K": -55, "600 K": -66, "900 K": -60}, "undoped_seebeck_coefficient_by_axis_microvolt_per_K": {"a": {"300 K": -11, "600 K": -25, "900 K": -30}, "c": {"300 K": 0, "600 K": -8, "900 K": -10}}, "undoped_conductivity_over_relaxation_time_1e18_per_ohm_m_s": {"300 K": 8.3, "600 K": 10, "900 K": 13}, "undoped_conductivity_over_relaxation_time_by_axis_1e18_per_ohm_m_s": {"a": {"300 K": 8.5, "600 K": 11, "900 K": 14}, "c": {"300 K": 8.0, "600 K": 9.8, "900 K": 13}}, "undoped_carriers_of_each_sign_per_cm3": {"300 K": 4.2e+19, "600 K": 5.7e+19, "900 K": 8.3e+19}, "fermi_level_above_the_conduction_band_bottom_eV": {"300 K": [0.17, 0.18, 0.27, 0.68], "600 K": [0.18, 0.19, 0.27, 0.66], "900 K": [0.2, 0.2, 0.27, 0.63]}, "conductivity_mass_in_electron_masses": {"300 K": [0.2, 0.2, 0.23, 0.48], "600 K": [0.22, 0.22, 0.25, 0.51], "900 K": [0.25, 0.25, 0.27, 0.55]}, "seebeck_mass_in_electron_masses": {"300 K": [0.26, 0.26, 0.32, 0.61], "600 K": [0.29, 0.29, 0.33, 0.6], "900 K": [0.33, 0.34, 0.36, 0.55]}, "highest_power_factor_over_relaxation_time_1e10_W_per_m_K2_s": {"300 K": 2.2, "600 K": 8.2, "900 K": 16}, "doping_at_that_power_factor_per_cm3": {"300 K": 2e+20, "600 K": 4e+20, "900 K": 4e+20}, "seebeck_coefficient_at_that_power_factor_microvolt_per_K": {"300 K": -35, "600 K": -51, "900 K": -68}, "overlap_of_these_bands_eV": 0.24}, "structure": {"cell": {"a": 6.222, "c": 12.291}, "sites": [["Cu", "4d", 0, 0.5, 0.25], ["Hg", "2a", 0, 0, 0], ["Sn", "2b", 0, 0, 0.5], ["Te", "8i", 0.2476, 0.2476, 0.3574]], "relaxed_in": "r²SCAN+rVV10", "starting_structure": "a calculated one from the Materials Project"}, "ground_state": {"method": "r²SCAN+rVV10", "program": "dft", "energy_above_hull_meV_per_atom": 2, "magnetic_order": "none"}, "notes_on_the_results": {"notes": ["The undoped crystal's own electrons and holes change the coefficient by 10 μV/K or more up to 10¹⁹ per cm³ at 300 K, up to 10²⁰ at 600 K and up to 10²⁰ at 900 K, and the second set's often at heavier doping and lower temperature too. Those values hang on the overlap, and on giving electrons and holes the same relaxation time. r²SCAN can close a real gap. HSE06 gives these bands a gap of 0.19 eV.", "The bands have an overlap of 0.24 eV, against an overlap of 0.08 eV without spin–orbit coupling. A narrow gap or an overlap can change much with the method, and these results with it.", "Within 0.3 eV of their bottom, the conduction bands have minima at the zone-boundary point k = (0.5, 0.5, 0) (2 valleys) and at Γ (one valley, 0.25 eV higher). Here k is in the reciprocal axes of the conventional cell. Valleys with a barrier of under 15 meV between them count as one.", "If the real crystal has a gap, even HSE06 may leave it too narrow or closed, since the structure was relaxed without one, which can move the bonds that set it.", "The undoped values hang on the overlap, and the coefficient above all on the assumption that electrons and holes have the same relaxation time.", "The highest power factor is sought among the dopings of 10¹⁷ to 10²¹ per cm³ that give the coefficient the carriers' own sign, and leave the Fermi level within 0.5 eV of the overlap. At 300, 600 and 900 K its coefficient is under 100 μV/K in size, so the carriers' own conduction of heat would leave a poor thermoelectric."]}, "run_times": {"this_property": ["r²SCAN single point, 2 runs (8 atoms): 9 s (36 k-points) and 18 s (392 k-points) on 4 vCPUs (AMD EPYC).", "r²SCAN single point with band energies, 2 runs (8 atoms, 200 k-points): 12 s (bands at 100 k-points) and 48 s (bands at 301 k-points) on 16 vCPUs (AMD EPYC).", "r²SCAN single point with band energies (8 atoms, 200 k-points, bands at 7 k-points): 14 s on 4 vCPUs (AMD EPYC).", "r²SCAN+SOC single point with band energies, 4 runs (8 atoms, 245 k-points): from 1.9 min (bands at 22 k-points) to 6.3 min (bands at 255 k-points) on 16 vCPUs (AMD EPYC), summing to 15 min.", "BoltzTraP2, band interpolation and Boltzmann transport (8 atoms, 12 bands, 491 irreducible k-points): 10 s on 4 vCPUs (AMD EPYC).", "BoltzTraP2, band interpolation and search for valleys (8 atoms, 12 bands, 491 irreducible k-points): 9 s on 4 vCPUs (AMD EPYC).", "Together these used 4.4 vCPU-hours."]}}